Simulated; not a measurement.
{"formula": "HfRhCu", "space_group": "Cmcm", "property": "relaxed structure and formation energy", "method": {"name": "r²SCAN", "program": "dft", "known_error": "On alloys and other crystals with few anions or none in our tests, it missed measured formation enthalpies by 0.05 eV per atom and volumes by 1.5% on average. Its competing phases and elements may have used any of our builds. Put on one zero, their energies agreed within 0.13 meV per atom in nine of ten, but about one magnetic run in fifty ended in another state."}, "notes": ["A learned potential took the relaxation's first steps, and DFT finished it. No distortion of lower symmetry was looked for, except any that an order of spins or orbitals brings, so the crystal may be unstable against one.", "The values with spin–orbit coupling rest on a further run, with no atom moved. All the others leave it out.", "The hull is built from a list of measured and predicted phases of these elements, in the same method. Most of those were relaxed by a learned potential and then loosely by DFT, which in a few left the potential's cell as it was.", "In our tests the cohesive energies of 22 transition metals missed by 0.4 eV per atom on average, and a compound carries its elements' errors in proportion.", "The states at the Fermi level are averaged over about 0.1 eV.", "The formation energy is relative to hcp Hf, fcc Rh and fcc Cu.", "Our list of phases has no other structure of this formula, so none was compared."], "values": {"formation_energy_eV_per_atom": -0.6, "energy_above_hull_meV_per_atom": 34, "cohesive_energy_eV_per_atom": 5.83, "band_gap_eV": 0.0, "states_at_fermi_level_per_eV_per_atom": 0.62, "unenhanced_sommerfeld_coefficient_mJ_per_K2_per_mol_of_atoms": 1.45, "density_g_per_cm3": 12.08, "volume_Å3_per_atom": 15.8, "magnetic_order": "none", "formation_energy_with_spin_orbit_eV_per_atom": -0.603, "band_gap_with_spin_orbit_eV": 0.0, "states_at_fermi_level_with_spin_orbit_per_eV_per_atom": 0.61, "dimensions_of_bonding": 3, "is_polar": false, "nearest_neighbours_Å": {"Cu–Cu": 2.52, "Rh–Cu": 2.61, "Hf–Rh": 2.7}, "neighbours": {"Hf": "5 Rh (4 at 2.70 and 1 at 2.78 Å), 6 Cu (2 at 2.89 and 4 at 3.08 Å) and 4 Hf at 3.36 Å", "Rh": "4 Cu at 2.61 Å, 5 Hf (4 at 2.70 and 1 at 2.78 Å) and 2 Rh at 3.11 Å", "Cu": "2 Cu at 2.52 Å, 4 Rh at 2.61 Å and 6 Hf (2 at 2.89 and 4 at 3.08 Å)"}, "lowest_mixture_of_other_formulas": [{"formula": "HfRhCu2", "space_group": "I4/mmm", "share_of_atoms": 0.667, "formation_energy_eV_per_atom": -0.478, "structure_is_from": "Alexandria"}, {"formula": "HfRh", "space_group": "Cmcm", "share_of_atoms": 0.333, "formation_energy_eV_per_atom": -0.946, "structure_is_by_analogy": true}], "energy_above_that_mixture_meV_per_atom": 34}, "structure": {"cell": {"a": 4.201, "b": 8.947, "c": 5.045}, "sites": [["Hf", "4c", 0, 0.2909, 0.25], ["Rh", "4c", 0, 0.6013, 0.25], ["Cu", "4a", 0, 0, 0]], "relaxed_in": "r²SCAN", "before_relaxation": {"source": "a calculated one from the Alexandria database", "space_group": "Cmcm", "cell": {"a": 4.249, "b": 8.986, "c": 5.082}, "sites": [["Hf", "4c", 0, 0.2903, 0.25], ["Rh", "4c", 0, 0.6025, 0.25], ["Cu", "4a", 0, 0, 0]]}}, "notes_on_the_results": {"notes": ["No lower state came from starting with parallel or opposed spins."]}, "run_times": {"relaxation_and_ground_state": ["The learned potential PET-MAD, first guess at the structure, which DFT may not use (6 atoms): 12 s on 4 vCPUs (AMD EPYC).", "r²SCAN single point, 11 runs: from 10 s (6 atoms, 384 k-points, light settings) to 32 s (12 atoms, 160 k-points, spin-polarised, light settings) on 4 vCPUs (Intel Xeon), summing to 3.3 min.", "r²SCAN single point, 2 runs (12 atoms, spin-polarised, light settings): 15 s (210 k-points) and 17 s (192 k-points) on 16 vCPUs (AMD EPYC).", "r²SCAN relaxation, 2 runs (6 atoms, 6 steps): 9 s (480 k-points) and 14 s (960 k-points) on 16 vCPUs (AMD EPYC).", "r²SCAN single point with band energies (6 atoms, 480 k-points, bands at 394 k-points): 9 s on 16 vCPUs (AMD EPYC).", "r²SCAN single point with density of states (6 atoms, 300 k-points, 2,400-point k-mesh for the density of states): 51 s on 4 vCPUs (Intel Xeon).", "r²SCAN+SOC single point with density of states (6 atoms, 300 k-points, 2,400-point k-mesh for the density of states): 33 s on 16 vCPUs (AMD EPYC).", "Together these used 43 vCPU-minutes."]}}